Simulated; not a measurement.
{"formula": "Sr2GeO4", "space_group": "Pna2_1", "property": "point defect", "of": {"defect": "Al on Ge's site", "site": ["Ge", "4a", 0.2355, 0.7188, 0.486]}, "method": {"name": "HSE06 supercell at one k-point, with the atoms held where r²SCAN left them after a search in PBEsol, and corrected for its size", "program": "VASP 6.6.1, with our DFT code for the band gap and the permittivities, and pydefect 0.10.1 for the correction", "known_error": "Only two deep acceptors' levels were checked, which were 0.06 and 0.13 eV deeper than measured."}, "notes": ["Charges from +1 to −1 were calculated, in a supercell of 112 atoms whose images lie 11.5 Å apart. There, at one mean-value k-point, away from Γ, VASP relaxed nine defect structures with PBEsol, and then, with r²SCAN, the best at each charge that the defect held. A relaxation stops, often at its first step in the second functional, once it is predicted to gain under 4 meV more in the first or 8 meV in the second, and that gain is counted. One that runs out of steps may have up to 50 meV left. The size correction (after Kumagai and Oba) uses a static permittivity of 12.1 to 13.5 by axis. Of two sites it is on the one that is lowest at a charge of −1, by 0.00 eV in PBEsol. Its other charges were started only there, and on another site its levels may differ.", "The remaining notes are on the crystal's structure and ground state.", "The gap in r²SCAN is typically 20 to 30% too narrow, by our tests."], "caution": "Some of these results are doubtful; see the notes after them.", "structure": {"cell": {"a": 14.306, "b": 5.877, "c": 9.936}, "sites": [["Sr", "4a", 0.0442, 0.2237, 0], ["Sr", "4a", 0.1209, 0.203, 0.3672], ["Sr", "4a", 0.1286, 0.728, 0.7721], ["Sr", "4a", 0.2035, 0.7088, 0.142], ["Ge", "4a", 0.0207, 0.2723, 0.6536], ["Ge", "4a", 0.2355, 0.7188, 0.486], ["O", "4a", 0.005, 0.0458, 0.7651], ["O", "4a", 0.0301, 0.4782, 0.2221], ["O", "4a", 0.0433, 0.7865, 0.0051], ["O", "4a", 0.1232, 0.82, 0.5186], ["O", "4a", 0.1364, 0.3313, 0.6134], ["O", "4a", 0.2025, 0.1444, 0.135], ["O", "4a", 0.2038, 0.4652, 0.9305], ["O", "4a", 0.2478, 0.5074, 0.3624]], "relaxed_in": "r²SCAN", "starting_structure": "a calculated one from the Materials Project"}, "values": {"stable_charges": null, "transition_levels": null}, "ground_state": {"method": "r²SCAN", "program": "our DFT code", "energy_above_hull_meV_per_atom": 0, "magnetic_order": "none"}, "notes_on_the_results": {"notes": ["VASP then ran HSE06 on three of the defect's structures and on the perfect cell, with the atoms held. Those are the states that were stable in r²SCAN or might become so, and the hybrid hasn't tested any other charge. The valence-band top is the perfect cell's highest level, moved by r²SCAN's step from its k-point to the true top, and the gap of 5.5 eV is HSE06's by our DFT code.", "Its levels in HSE06 aren't settled, since not every run finished soundly.", "Counting from the valence-band top, the study from r²SCAN's energies, in the same gap, has (+1/0) at 0.20 eV; (0/−1) at 1.44 eV.", "These further numbers aren't settled. By HSE06's own states, at 0 and −1, (0/−1) lies 1.33 eV above the valence-band top."]}, "run_times": {"this_property": ["Our DFT code, r²SCAN single point (56 atoms, 12 k-points): 36 s on 4 vCPUs (AMD EPYC).", "Our DFT code, HSE06 single point (56 atoms, 8 k-points): 2.8 min on 32 vCPUs (AMD EPYC).", "Our DFT code, r²SCAN single point with band energies (56 atoms, 30 k-points, bands at 4 k-points): 22 s on 16 vCPUs (AMD EPYC).", "Our DFT code, r²SCAN DFPT Γ-point phonons, permittivity and Born charges with their ground state (56 atoms, 12 k-points, further k-points of its own for the field's response): 6.8 min on 16 vCPUs (AMD EPYC).", "pydefect, finite-size charge corrections, 9 runs: 2 to 3 s each on 4 vCPUs, summing to 19 s.", "Its runs, timed or not, include those on the perfect crystal, and the semilocal search for the defect's structures."]}}